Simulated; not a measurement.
{"material": "amorphous ErTaO₄ on monolayer WS₂", "family": "amorphous insulators on monolayer channels", "design": {"channel": "WS2", "host": "Ta", "guest": "Er", "share": 0.5, "nitrogen": 0}, "what": "one periodic stack of amorphous ErTaO₄ and monolayer WS₂, with two interfaces", "formula": "Er18Ta18W12H8O76S24", "method": "A stack is periodic, with one perfect trigonal prismatic sheet of 12 formula units between the two faces of a film of the insulator. The film was melted and quenched alone by the learned potential PET-MAD, with every mass set to 25 u, and four hydrogens on each face, which extra anions balance (two H₂O in an oxide). Restraints kept it within 21 Å, the anions apart, and each hydrogen on an anion near its face. That potential, with D3's dispersion, laid the sheet on the film and set the stack's height. Then r²SCAN+rVV10 relaxed its atoms for up to about eight steps at Γ, and r²SCAN at one other k-point lined up the sheet and the film's middle by the potentials at their atoms. The insulator's edges are medians over 6 cells of the glass alone, which PET-MAD quenched and r²SCAN relaxed. They are from PBE0 with 1/ε∞ of exact exchange, in one snapshot of PET-MAD's zero-point and 300 K vibrations. The sheet is cut from the 2H crystal, as r²SCAN+rVV10 relaxes that. Its edges are the free sheet's in HSE06, each moved as spin–orbit coupling moves r²SCAN's. The code is our DFT code, but for the crystal, the spin–orbit shifts and the glass's ε∞, which are VASP's.", "check_against_measurements": {"summary": "This method failed its check, against 20 barriers for holes by photoemission on MoS₂ and WS₂ of one or more layers. A change of insulator was 1.31 eV off (root mean square), where 0.5 was allowed and predicting no change gives 1.28. The values were 1.0 eV off, and the worst, one each of TiO₂ and ZnO, 2.5 eV. Three changes of channel on silica were 0.95 eV off, against 0.57. Six conduction edges by internal photoemission were from 0.4 eV too low to 1.4 eV too high. These figures are from before hydrogen was tethered to the anions in the melt. The channel's gap, which the barrier for electrons subtracts, is unchecked, as are the density, the permittivity and the bonds.", "properties": {}}, "known_limit": "Where our DFT code holds a lanthanide's 4f shell in the core, it uses pslibrary's PAW files with an added f projector. That projector was set by agreement with VASP, so a repeat in VASP isn't wholly independent.", "caveats": ["The barriers rest on the dipoles of the film's faces, which the potential and the assumed amount of hydrogen set, and the standard errors leave that out. The potential feels no long-range field, and nothing keeps a film unpolarised. So a stack's barriers are for the film's middle, between faces whose own can differ by 2 eV. An insulator that is grown on a sheet may meet it quite differently, and its screening of the sheet's gap isn't included.", "A stack has a gap if r²SCAN gives it over 0.3 eV at its one k-point. The others are averaged in, and the mean is unsound if they are the majority.", "The learned potential treated Er as Y. DFT has Er with its 4f shell in the core, so the edges leave out any 4f levels.", "By our own rule, a cell is partly crystallised if its cations' strongest Bragg peak is over half a perfect crystal's. Glassy ones have 0.15 to 0.4 of it, and some lie between.", "The hybrid's gaps of these glasses can miss those of real films by about 2 eV either way. Silica's is 9.9 eV against a measured 8.9 (Afanas'ev and Stesmans, 2000).", "The quick quench leaves defects in some films, such as molecules of water, or silicon with under four anions."], "this_stack": {"electron_barrier_ev": 1.347, "hole_barrier_ev": 2.264, "r2scan_gap_at_one_k_point_ev": 2.378}, "mean_of_all_stacks": {"electron_barrier_ev": 1.552, "hole_barrier_ev": 2.058, "percent_with_a_gap": 100.0}, "partly_crystallised": false, "strongest_bragg_peak_of_the_cations": 0.283, "closest_pair_across_without_hydrogen": {"atoms": "S–O", "angstrom": 2.88}, "hydrogens_on_no_anion": 0, "oxygens_with_two_or_more_hydrogens": 1, "quench_ps": 14.1, "structure_from_learned_potential": {"lattice_angstrom": [[10.97, 0.0, 0.0], [-5.485, 9.5, 0.0], [0.0, 0.0, 24.22]], "sites_fractional": [["W", 0.1771, 0.6778, 0.0522], ["S", 0.8433, 0.3419, 0.9866], ["S", 0.8442, 0.345, 0.1153], ["W", 0.3433, 0.0117, 0.0523], ["S", 0.0123, 0.6783, 0.9867], ["S", 0.0092, 0.6762, 0.1161], ["W", 0.1768, 0.1766, 0.0512], ["S", 0.8441, 0.8443, 0.9872], ["S", 0.8436, 0.8421, 0.1165], ["W", 0.3439, 0.5105, 0.0509], ["S", 0.0087, 0.1756, 0.9873], ["S", 0.0124, 0.1795, 0.116], ["W", 0.5107, 0.8433, 0.0532], ["S", 0.177, 0.5115, 0.9867], ["S", 0.1783, 0.511, 0.1154], ["W", 0.5111, 0.3434, 0.0496], ["S", 0.1772, 0.0104, 0.987], ["S", 0.1763, 0.0117, 0.1163], ["W", 0.6784, 0.6763, 0.0512], ["S", 0.3423, 0.3431, 0.9864], ["S", 0.3462, 0.3447, 0.1142], ["W", 0.8438, 0.0093, 0.0528], ["S", 0.5118, 0.6781, 0.9871], ["S", 0.511, 0.6741, 0.1167], ["W", 0.6771, 0.1765, 0.0518], ["S", 0.3449, 0.8454, 0.9893], ["S", 0.3433, 0.8446, 0.117], ["W", 0.8447, 0.5104, 0.0503], ["S", 0.5108, 0.1752, 0.9867], ["S", 0.5113, 0.1797, 0.1158], ["W", 0.0108, 0.844, 0.0517], ["S", 0.6783, 0.5112, 0.9854], ["S", 0.6772, 0.5076, 0.1138], ["W", 0.0106, 0.3441, 0.0513], ["S", 0.6768, 0.0082, 0.9891], ["S", 0.6779, 0.0113, 0.1173], ["Ta", 0.7079, 0.3468, 0.5208], ["O", 0.2836, 0.1683, 0.4793], ["O", 0.1361, 0.6416, 0.442], ["O", 0.8946, 0.8133, 0.3042], ["O", 0.4456, 0.7303, 0.7735], ["O", 0.7542, 0.8072, 0.491], ["O", 0.0909, 0.5461, 0.6499], ["O", 0.7726, 0.2009, 0.3955], ["Ta", 0.5601, 0.8486, 0.3399], ["O", 0.2414, 0.8048, 0.6894], ["Er", 0.5613, 0.4247, 0.3825], ["O", 0.4702, 0.5989, 0.5522], ["O", 0.4876, 0.4762, 0.773], ["O", 0.6591, 0.3475, 0.4447], ["O", 0.2796, 0.2734, 0.5829], ["Ta", 0.2734, 0.1276, 0.4028], ["O", 0.2984, 0.2138, 0.7477], ["O", 0.5758, 0.3684, 0.6741], ["Ta", 0.1324, 0.2852, 0.2531], ["Ta", 0.7239, 0.0206, 0.6953], ["Er", 0.918, 0.8283, 0.4268], ["O", 0.8128, 0.6509, 0.722], ["Ta", 0.9425, 0.0011, 0.3111], ["O", 0.1363, 0.6434, 0.5441], ["O", 0.0677, 0.8544, 0.4914], ["Er", 0.4901, 0.9829, 0.5857], ["O", 0.061, 0.6027, 0.7757], ["O", 0.7243, 0.4243, 0.3211], ["O", 0.9825, 0.0741, 0.4949], ["O", 0.5654, 0.1599, 0.5281], ["O", 0.0453, 0.3608, 0.563], ["Er", 0.8713, 0.4472, 0.3927], ["O", 0.4019, 0.3475, 0.8675], ["O", 0.7654, 0.0963, 0.4994], ["O", 0.2207, 0.4556, 0.7979], ["Er", 0.2374, 0.6055, 0.7328], ["O", 0.3581, 0.7507, 0.607], ["O", 0.8926, 0.0109, 0.3917], ["Er", 0.2316, 0.4604, 0.3768], ["O", 0.924, 0.9597, 0.5947], ["O", 0.2926, 0.9536, 0.4272], ["O", 0.2555, 0.9104, 0.5694], ["O", 0.2734, 0.5074, 0.4764], ["Er", 0.753, 0.5415, 0.6318], ["O", 0.4874, 0.9612, 0.3379], ["O", 0.9851, 0.7262, 0.6243], ["O", 0.952, 0.5982, 0.2594], ["O", 0.0661, 0.8763, 0.7546], ["O", 0.6703, 0.6942, 0.6423], ["Ta", 0.9586, 0.349, 0.6344], ["Er", 0.9544, 0.8817, 0.6757], ["Ta", 0.6393, 0.2631, 0.7126], ["O", 0.0727, 0.2295, 0.3261], ["Ta", 0.8831, 0.1468, 0.4353], ["O", 0.8392, 0.6297, 0.3876], ["Er", 0.4204, 0.569, 0.848], ["O", 0.5057, 0.7615, 0.2574], ["O", 0.6944, 0.587, 0.2249], ["O", 0.3784, 0.7449, 0.8743], ["O", 0.6745, 0.0443, 0.8713], ["O", 0.6275, 0.9098, 0.4134], ["O", 0.5065, 0.095, 0.6712], ["O", 0.1905, 0.9614, 0.2468], ["O", 0.4135, 0.0834, 0.7993], ["Ta", 0.1639, 0.7361, 0.6193], ["Ta", 0.7836, 0.6062, 0.2914], ["O", 0.2427, 0.7206, 0.2426], ["O", 0.6769, 0.1031, 0.7515], ["O", 0.3862, 0.5523, 0.672], ["O", 0.0692, 0.301, 0.677], ["O", 0.2552, 0.49, 0.2828], ["O", 0.633, 0.335, 0.7825], ["Ta", 0.4431, 0.2959, 0.8018], ["O", 0.818, 0.9362, 0.7249], ["O", 0.899, 0.4273, 0.4848], ["O", 0.4197, 0.677, 0.374], ["O", 0.1013, 0.004, 0.3663], ["Er", 0.2838, 0.0102, 0.7236], ["Er", 0.2712, 0.3017, 0.6694], ["O", 0.0076, 0.0844, 0.2398], ["O", 0.8016, 0.1388, 0.633], ["Er", 0.5074, 0.7144, 0.4667], ["O", 0.5988, 0.584, 0.3195], ["O", 0.6484, 0.7205, 0.8313], ["O", 0.0601, 0.5025, 0.3402], ["Ta", 0.9514, 0.6876, 0.7791], ["O", 0.1681, 0.0513, 0.6556], ["O", 0.565, 0.8584, 0.6766], ["O", 0.6304, 0.4512, 0.5494], ["Er", 0.149, 0.0544, 0.5568], ["Ta", 0.0882, 0.5463, 0.2655], ["O", 0.6233, 0.882, 0.5709], ["O", 0.3152, 0.3143, 0.3837], ["O", 0.8806, 0.6821, 0.8453], ["Ta", 0.0961, 0.4809, 0.5002], ["Ta", 0.8092, 0.9593, 0.5376], ["O", 0.0301, 0.3763, 0.2245], ["Er", 0.4781, 0.5407, 0.2444], ["Er", 0.5046, 0.9386, 0.8209], ["Er", 0.4087, 0.3943, 0.5134], ["O", 0.4528, 0.1822, 0.3763], ["Ta", 0.2179, 0.8125, 0.483], ["Er", 0.5387, 0.0644, 0.4248], ["O", 0.0403, 0.3321, 0.4354], ["O", 0.531, 0.5377, 0.4471], ["O", 0.8214, 0.3938, 0.5884], ["Er", 0.6146, 0.685, 0.7392], ["Ta", 0.4974, 0.6914, 0.6175], ["O", 0.3076, 0.3139, 0.2342], ["O", 0.7518, 0.9531, 0.3042], ["O", 0.4139, 0.8643, 0.494], ["O", 0.8282, 0.3641, 0.6917], ["H", 0.3408, 0.7419, 0.2459], ["H", 0.2731, 0.0492, 0.2377], ["H", 0.2221, 0.8937, 0.2501], ["H", 0.5733, 0.8329, 0.2329], ["H", 0.3473, 0.7539, 0.9105], ["H", 0.7275, 0.7115, 0.8453], ["H", 0.7474, 0.0238, 0.8805], ["H", 0.1281, 0.4025, 0.8137]]}, "structure_after_r2scan": {"lattice_angstrom": [[10.97, 0.0, 0.0], [-5.485, 9.5, 0.0], [0.0, 0.0, 24.22]], "sites_fractional": [["W", 0.2472, 0.7044, 0.0527], ["S", 0.9134, 0.3693, 0.9864], ["S", 0.9119, 0.3713, 0.1154], ["W", 0.414, 0.0389, 0.0533], ["S", 0.0827, 0.7065, 0.9871], ["S", 0.0791, 0.7022, 0.1171], ["W", 0.248, 0.2051, 0.0533], ["S", 0.9146, 0.8716, 0.9883], ["S", 0.9137, 0.8693, 0.1181], ["W", 0.4142, 0.5373, 0.0525], ["S", 0.0804, 0.203, 0.9884], ["S", 0.0816, 0.2071, 0.1179], ["W", 0.5813, 0.8709, 0.0533], ["S", 0.2477, 0.5376, 0.9875], ["S", 0.2469, 0.5371, 0.1174], ["W", 0.5825, 0.3717, 0.0516], ["S", 0.2473, 0.0384, 0.9884], ["S", 0.2471, 0.0381, 0.1182], ["W", 0.7479, 0.7036, 0.0525], ["S", 0.4136, 0.3704, 0.9879], ["S", 0.418, 0.3726, 0.1169], ["W", 0.9141, 0.0372, 0.0538], ["S", 0.5805, 0.7043, 0.9878], ["S", 0.5809, 0.7028, 0.1178], ["W", 0.7467, 0.2033, 0.0518], ["S", 0.4155, 0.8733, 0.9895], ["S", 0.4136, 0.8711, 0.1179], ["W", 0.9141, 0.5378, 0.0506], ["S", 0.5799, 0.2031, 0.9871], ["S", 0.5821, 0.2058, 0.1172], ["W", 0.0808, 0.871, 0.053], ["S", 0.7472, 0.5385, 0.9862], ["S", 0.7499, 0.5371, 0.1163], ["W", 0.0801, 0.371, 0.0521], ["S", 0.7484, 0.0357, 0.9885], ["S", 0.7473, 0.0385, 0.1182], ["Ta", 0.6846, 0.3382, 0.5222], ["O", 0.255, 0.1724, 0.4778], ["O", 0.0801, 0.6306, 0.4433], ["O", 0.8739, 0.8167, 0.3018], ["O", 0.413, 0.7043, 0.7709], ["O", 0.7204, 0.8022, 0.4918], ["O", 0.07, 0.5399, 0.649], ["O", 0.7387, 0.1992, 0.4032], ["Ta", 0.5316, 0.8348, 0.3384], ["O", 0.2211, 0.801, 0.6889], ["Er", 0.5374, 0.4138, 0.3851], ["O", 0.4468, 0.6, 0.5472], ["O", 0.4728, 0.4832, 0.7556], ["O", 0.6654, 0.4044, 0.4529], ["O", 0.2571, 0.2633, 0.5854], ["Ta", 0.2528, 0.1208, 0.4039], ["O", 0.2789, 0.202, 0.7516], ["O", 0.5328, 0.306, 0.6819], ["Ta", 0.1125, 0.2823, 0.2515], ["Ta", 0.6783, 0.9934, 0.6725], ["Er", 0.8934, 0.8359, 0.4288], ["O", 0.7878, 0.6398, 0.7212], ["Ta", 0.918, 0.0028, 0.3129], ["O", 0.1111, 0.6379, 0.5429], ["O", 0.0405, 0.8551, 0.491], ["Er", 0.461, 0.9667, 0.5712], ["O", 0.0377, 0.5908, 0.7726], ["O", 0.711, 0.4267, 0.3296], ["O", 0.9545, 0.0734, 0.4997], ["O", 0.5346, 0.1532, 0.5156], ["O", 0.04, 0.3638, 0.5656], ["Er", 0.8601, 0.4639, 0.3992], ["O", 0.4122, 0.3739, 0.8564], ["O", 0.7221, 0.0702, 0.502], ["O", 0.202, 0.4436, 0.7943], ["Er", 0.2057, 0.5827, 0.7287], ["O", 0.336, 0.7483, 0.6038], ["O", 0.8648, 0.0167, 0.3938], ["Er", 0.2074, 0.44, 0.3775], ["O", 0.9075, 0.9294, 0.5905], ["O", 0.2647, 0.9439, 0.4268], ["O", 0.2298, 0.9046, 0.5655], ["O", 0.2464, 0.5169, 0.4704], ["Er", 0.7131, 0.4997, 0.6417], ["O", 0.4572, 0.9465, 0.3376], ["O", 0.9559, 0.7032, 0.6257], ["O", 0.9351, 0.5956, 0.2649], ["O", 0.0405, 0.8644, 0.7546], ["O", 0.6141, 0.6384, 0.6428], ["Ta", 0.9368, 0.334, 0.6366], ["Er", 0.9327, 0.8633, 0.6717], ["Ta", 0.6147, 0.2172, 0.7225], ["O", 0.0513, 0.2257, 0.3254], ["Ta", 0.8527, 0.1457, 0.4403], ["O", 0.8369, 0.6495, 0.3853], ["Er", 0.3983, 0.5734, 0.8404], ["O", 0.486, 0.7467, 0.2553], ["O", 0.6681, 0.5701, 0.2307], ["O", 0.3648, 0.7461, 0.8697], ["O", 0.6372, 0.0259, 0.8698], ["O", 0.5976, 0.8915, 0.4114], ["O", 0.5471, 0.071, 0.655], ["O", 0.2114, 0.9985, 0.2707], ["O", 0.4434, 0.0769, 0.7706], ["Ta", 0.1398, 0.7257, 0.6196], ["Ta", 0.7687, 0.606, 0.2964], ["O", 0.2262, 0.7224, 0.2507], ["O", 0.6735, 0.0697, 0.7431], ["O", 0.3279, 0.5222, 0.664], ["O", 0.0552, 0.3051, 0.6832], ["O", 0.2341, 0.4817, 0.2854], ["O", 0.6324, 0.3364, 0.7849], ["Ta", 0.4496, 0.3252, 0.7897], ["O", 0.7857, 0.9166, 0.7049], ["O", 0.8706, 0.3897, 0.487], ["O", 0.3904, 0.6616, 0.3708], ["O", 0.0696, 0.9985, 0.3728], ["Er", 0.2466, 0.9971, 0.7237], ["Er", 0.2422, 0.287, 0.6716], ["O", 0.9812, 0.0819, 0.2406], ["O", 0.82, 0.1299, 0.6213], ["Er", 0.4731, 0.6958, 0.462], ["O", 0.5808, 0.5812, 0.3253], ["O", 0.6276, 0.7236, 0.8256], ["O", 0.0381, 0.49, 0.3445], ["Ta", 0.9268, 0.6736, 0.7779], ["O", 0.1451, 0.0401, 0.656], ["O", 0.5234, 0.8085, 0.6824], ["O", 0.5978, 0.4273, 0.5599], ["Er", 0.1265, 0.0504, 0.5562], ["Ta", 0.0724, 0.5438, 0.2707], ["O", 0.6148, 0.888, 0.5884], ["O", 0.2972, 0.2989, 0.3729], ["O", 0.8597, 0.674, 0.8441], ["Ta", 0.0718, 0.471, 0.5016], ["Ta", 0.7861, 0.9499, 0.5413], ["O", 0.0167, 0.3807, 0.2251], ["Er", 0.4592, 0.5302, 0.2515], ["Er", 0.4989, 0.9196, 0.809], ["Er", 0.4004, 0.3909, 0.5212], ["O", 0.445, 0.1815, 0.3887], ["Ta", 0.1809, 0.802, 0.4831], ["Er", 0.506, 0.037, 0.4247], ["O", 0.0227, 0.3209, 0.4366], ["O", 0.4806, 0.511, 0.4463], ["O", 0.798, 0.3807, 0.5902], ["Er", 0.6097, 0.7004, 0.7343], ["Ta", 0.458, 0.6666, 0.6186], ["O", 0.2879, 0.3146, 0.2305], ["O", 0.7259, 0.9486, 0.3051], ["O", 0.3843, 0.848, 0.4901], ["O", 0.8011, 0.3348, 0.6928], ["H", 0.323, 0.7402, 0.2482], ["H", 0.2821, 0.066, 0.2461], ["H", 0.2262, 0.9185, 0.27], ["H", 0.5587, 0.8166, 0.2319], ["H", 0.3635, 0.7767, 0.9069], ["H", 0.7053, 0.7179, 0.8426], ["H", 0.7344, 0.0585, 0.8784], ["H", 0.1176, 0.3597, 0.8053]]}, "definitions": "The barrier for holes is the channel's valence edge less the insulator's, and that for electrons is the insulator's conduction edge less the channel's. By our own rule, the glass's valence edge passes over one filled level for every 20 anions, which in oxides usually puts it 0.2 to 0.7 eV under the highest, and with nitrogen can put it further. Its conduction edge passes over up to as many empty levels that are spread over fewer than ten atoms.", "run_times": ["r²SCAN and HSE06 on the channel in our DFT code, 2 runs (3 to 12 atoms): 22 to 28 s each on 16 vCPUs (AMD EPYC, Intel Xeon).", "melt, quench and vibrations of the glass with PET-MAD, 6 runs (96 atoms): 819 to 1,031 s each on 4 vCPUs (Intel Xeon).", "r²SCAN relaxation of the glass in our DFT code, 6 runs (96 atoms): 144 to 791 s each on 16 vCPUs (AMD EPYC, Intel Xeon).", "levels of the glass in our DFT code, once with HSE06 and twice with dielectric-dependent PBE0, 6 runs (96 atoms): 209 to 1,172 s each on 16 vCPUs (AMD EPYC, Intel Xeon).", "melt and quench of the film with PET-MAD, 16 runs (120 atoms): 681 to 2,093 s each on 4 vCPUs (AMD EPYC, Intel Xeon).", "relaxation of the sheet on the film with PET-MAD and D3, 16 runs (156 atoms): 253 to 636 s each on 4 vCPUs (AMD EPYC, Intel Xeon).", "r²SCAN+rVV10 relaxation of the stack in our DFT code, 16 runs (156 atoms): 68 to 209 s each on 16 vCPUs (AMD EPYC, Intel Xeon)."]}